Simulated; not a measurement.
{"formula": "Ho3SbO3", "space_group": "C2/m", "property": "relaxed structure and formation energy", "method": {"name": "r²SCAN", "program": "our DFT code", "known_error": "On compounds of trivalent lanthanides with 4f in the core in our tests, it missed measured volumes by 1.5% and five formation enthalpies by 0.1 eV per atom on average. Its competing phases and elements may have used any of our builds. Put on one zero, their energies agreed within 0.13 meV per atom in nine of ten, but about one magnetic run in fifty ended in another state."}, "notes": ["A learned potential took the relaxation's first steps, and DFT finished it. No distortion of lower symmetry was looked for, except any that an order of spins or orbitals brings, so the crystal may be unstable against one.", "The values with spin–orbit coupling rest on a further run, with no atom moved. All the others leave it out. In our tests on six compounds, our DFT code and VASP differed by 0.01 eV per atom on average in the coupling's effect on the formation energy.", "The hull is built from a list of measured and predicted phases of these elements, in the same method. Most of those were relaxed by a learned potential and then loosely by DFT, which in a few left the potential's cell as it was.", "A label such as Ho1 counts that element's sites, in the structure's order.", "Our list of phases has no other structure of this formula, so none was compared.", "Ho is calculated as trivalent, with its 4f electrons held in the core, so their moment and levels are left out. Its PAW file is pslibrary's, regenerated with an added f projector that was set by agreement with VASP.", "Holding 4f in the core leaves false steps in formation energy from one lanthanide to the next. In our tests against measurement, and relative to La₂O₃, the sesquioxides in plain r²SCAN are bound too weakly by 0.4 eV for each Pr, 0.25 for Nd and 0.1 for Sm, and too strongly by up to 0.1 for Tb to Er and 0.2 for Tm. Gd's and Lu's, with 4f in the valence, are 0.15 and 0.2 too weak on that scale. The steps are smaller in alloys. The energy above the hull mostly cancels these steps. A frozen 4f shell overstates the lanthanides' contraction. In our r²SCAN tests against measured cells, insulators' volumes were typically 2% too large with Pr or Nd and 1 to 2% too small with Dy to Tm, against 0.5% too large with Y, La or Lu.", "Its values with spin–orbit coupling are our DFT code's without it, plus the changes that VASP finds in r²SCAN, since our DFT code can't add it with our PAW files that hold 4f electrons in the core."], "caution": "Some of these results are doubtful; see the notes after them.", "values": {"formation_energy_eV_per_atom": -3.172, "energy_above_hull_meV_per_atom": 37, "band_gap_eV": 0.65, "gap_is_direct": false, "least_direct_gap_eV": 1.18, "density_g_per_cm3": 8.72, "volume_Å3_per_atom": 18.08, "magnetic_order_without_4f_moments": "none", "formation_energy_with_spin_orbit_eV_per_atom": -3.161, "band_gap_with_spin_orbit_eV": 0.63, "least_direct_gap_with_spin_orbit_eV": 1.17, "dimensions_of_bonding": 3, "is_polar": false, "nearest_neighbours_Å": {"Ho–O": 2.18, "Ho–Sb": 3.14}, "neighbours": {"Ho1": "4 O (2 at 2.22, 1 at 2.24 and 1 at 2.60 Å) and 4 Sb (2 at 3.34 and 2 at 3.38 Å)", "Ho2": "4 O (1 at 2.19, 2 at 2.24 and 1 at 2.39 Å) and 2 Sb at 3.14 Å [HoO₄, with angles of 84, 99, 117 and 175°]", "Ho3": "4 O (1 at 2.18, 2 at 2.23 and 1 at 2.28 Å) and 2 Sb at 3.20 Å [HoO₄, with angles of 84, 102, 118 and 168°]", "Sb": "8 Ho at 3.14 to 3.38 Å", "O1": "4 Ho (1 at 2.19, 2 at 2.23 and 1 at 2.60 Å)", "O2": "4 Ho (1 at 2.18, 2 at 2.22 and 1 at 2.24 Å)", "O3": "4 Ho (2 at 2.24, 1 at 2.28 and 1 at 2.39 Å)"}, "shortest_distances_of_other_pairs_Å": {"Ho–Ho": 3.45, "Sb–Sb": 3.83}, "lowest_mixture_of_other_formulas": [{"formula": "Ho2O3", "space_group": "Ia-3", "share_of_atoms": 0.714, "formation_energy_eV_per_atom": -3.946, "structure_is_from": "the Materials Project"}, {"formula": "HoSb", "space_group": "Fm-3m", "share_of_atoms": 0.286, "formation_energy_eV_per_atom": -1.365, "structure_is_from": "the Materials Project"}], "energy_above_that_mixture_meV_per_atom": 37}, "measured": ["Measured at an unlisted temperature: a = 13.014 Å, b = 3.822 Å, c = 11.679 Å and β = 118.21° (Wang et al., Journal of the American Chemical Society, 2010; COD 4102592). The relaxed volume is 1.1% smaller. In the measured cell, the relaxed fractional coordinates put every atom within 0.05 Å of its measured place.", "Measured: volume 18.28 Å³/atom (293 K, diffraction)."], "structure": {"cell": {"a": 12.964, "b": 3.83, "c": 11.606, "beta": 118.51}, "sites": [["Ho", "4i", 0.1205, 0, 0.4414], ["Ho", "4i", 0.129, 0, 0.9005], ["Ho", "4i", 0.344, 0, 0.7934], ["Sb", "4i", 0.3806, 0, 0.3189], ["O", "4i", 0.0629, 0, 0.1938], ["O", "4i", 0.3106, 0, 0.5911], ["O", "4i", 0.3374, 0, 0.9862]], "relaxed_in": "r²SCAN", "before_relaxation": {"source": "a measured one from the Crystallography Open Database", "space_group": "C2/m", "cell": {"a": 13.014, "b": 3.822, "c": 11.679, "beta": 118.21}, "sites": [["Ho", "4i", 0.1199, 0, 0.4433], ["Ho", "4i", 0.1277, 0, 0.9015], ["Ho", "4i", 0.3426, 0, 0.7934], ["Sb", "4i", 0.382, 0, 0.319], ["O", "4i", 0.0645, 0, 0.193], ["O", "4i", 0.3132, 0, 0.5921], ["O", "4i", 0.3341, 0, 0.9831]]}}, "notes_on_the_results": {"notes": ["With a gap as narrow as this crystal's, r²SCAN can put the wrong valley lowest, as it does in Ge.", "Through its 4 O, Ho1 shares edges with 4 Ho, and corners with 4 Ho (Ho–O–Ho 102 to 119°). Through their 4 O, Ho2 and Ho3 each share edges with 2 Ho, and corners with 8 Ho (Ho–O–Ho 99 to 119°). That count leaves out Sb.", "The formation energy is relative to hcp Ho (taken without spin, though weak 5d moments would lower that metal by about 20 meV per atom in r²SCAN with 4f frozen), rhombohedral Sb and O₂ molecules.", "The relaxed crystal is itself among the listed phases, one from the Materials Project, and the Materials Project or the COD lists a sample in its space group.", "No moments survive from a start with parallel spins.", "The band gap is indirect, from the zone-boundary point k = (0, 0, 0.5) to a point near k = (0.47, 0.42, −0.47). The least direct gap lies at a point near k = (0.8, 0, −0.8). Here k is in the reciprocal axes of the conventional cell.", "In VASP's r²SCAN, the gap with spin–orbit coupling is 0.63 eV, against 0.65 eV without it.", "At its size, the gap in r²SCAN is typically 20 to 40% too narrow, by our tests, and can be under half the real one."]}, "run_times": {"relaxation_and_ground_state": ["Our DFT code, r²SCAN single point, 2 runs (14 atoms): 14 s (36 k-points, spin-polarised) and 24 s (160 k-points) on 4 vCPUs (AMD EPYC).", "Our DFT code, r²SCAN relaxation (14 atoms, 108 k-points, 6 steps): 14 s on 16 vCPUs (AMD EPYC).", "Our DFT code, r²SCAN single point with band energies, 2 runs (14 atoms, 108 k-points): 11 s (bands at 56 k-points) and 17 s (bands at 178 k-points) on 16 vCPUs (AMD EPYC).", "Our DFT code, r²SCAN single point with band energies (14 atoms, 108 k-points, bands at 15 k-points): 16 s on 4 vCPUs (AMD EPYC)."]}}